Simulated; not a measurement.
{"material": "amorphous Ta₀.₇Ca₀.₃O₁.₄₉N₀.₃₇ on GaN", "family": "amorphous insulators on GaN and silicon carbide", "design": {"channel": "GaN", "host": "Ta", "guest": "Ca", "share": 0.3, "nitrogen": 0.2}, "what": "one periodic stack of amorphous Ta₀.₇Ca₀.₃O₁.₄₉N₀.₃₇ and GaN(0001), with two interfaces", "formula": "Ca11Ga120Ta26H18N136O61", "method": "Quenched from the melt with the learned potential PET-MAD, and partly relaxed in r²SCAN with the channel's inner planes held. The barriers use this stack's line-up, HSE06 edges for the channel, and dielectric-dependent PBE0 edges for the vibrating glass. The channel is two mirrored halves, whose backs are capped with hydrogen and face each other across a gap.", "check_against_measurements": {"summary": "Barriers for holes were compared with 18 photoemission values from three groups, mostly of simple oxides on GaN. A change of insulator within one group's values was 0.63 eV off, against 1.03 eV for predicting no change, but among the metal oxides alone it was hardly better than predicting no change. Barriers for electrons failed the same check (1.6 eV off, no better than no change), and oxynitrides, the interface's own dipole and the other properties are unchecked.", "properties": {"barrier for holes": {"bar": "missed, with an error in a change of 0.63 eV, where 0.5 was allowed and predicting no change gives 1.03", "least_change_taken_as_resolved": "0.65 eV"}}, "failed": {"barrier for electrons": "an error in a change of 1.63 eV, against a bar of 0.50 and 1.60 for predicting no change"}}, "known_limit": "Against 12 measured cases on GaN and SiC, ten of this method's conduction edges were within about 0.8 eV, as often high as low. MgO's was about 3 eV too low, and that of an oxide of Al and Ti 1.5 eV too high. So a change in the barrier for electrons between insulators was no better than predicting none.", "caveats": ["By our own rule, a cell is partly crystallised if its cations' strongest Bragg peak is over half a perfect crystal's. Glassy ones have 0.15 to 0.4 of it, and some lie between.", "The hybrid's gaps of these glasses can miss those of real films by about 2 eV either way. Silica's is 9.9 eV against a measured 8.9 (Afanas'ev and Stesmans, 2000), and MgO's barriers on GaN are 2.3 eV for holes and 0.1 for electrons, against a measured 1.2 and 2.8 (Supardan and colleagues, 2019)."], "against_photoemission": "This very pair wasn't compared. In the check's Ta₂O₅ on GaN, the insulator's conduction edge over the channel's valence edge is 0.78 eV above one group's measured value, and the barrier for holes is 0.44 eV above one group's measured value. Nitrogen moves the valence edge, and this design may miss by another amount.", "quench_ps": 13.8, "partly_crystallised": false, "strongest_bragg_peak_of_the_cations": 0.234, "barriers_ev": {"electrons": 1.206, "holes": 0.248}, "r2scan_gap_at_one_k_point_ev": 1.501, "largest_force_left_ev_angstrom": 0.192, "structure_from_learned_potential": {"lattice_angstrom": [[9.567, 5.524, 0.0], [-9.567, 5.524, 0.0], [0.0, 0.0, 47.159]], "sites_fractional": [["Ga", 0.001, 0.5026, 0.5948], ["Ga", 0.1706, 0.8394, 0.5947], ["Ga", 0.005, 0.0027, 0.5955], ["Ga", 0.1696, 0.3339, 0.5949], ["Ga", 0.335, 0.6656, 0.5941], ["Ga", 0.3351, 0.1729, 0.5929], ["Ga", 0.5045, 0.5029, 0.5967], ["Ga", 0.6689, 0.834, 0.5879], ["Ga", 0.5023, 0.0076, 0.5962], ["Ga", 0.6655, 0.3377, 0.5976], ["Ga", 0.84, 0.6711, 0.5968], ["Ga", 0.836, 0.1709, 0.5939], ["N", 0.1695, 0.671, 0.582], ["N", 0.337, 0.0039, 0.581], ["N", 0.1654, 0.1691, 0.58], ["N", 0.3371, 0.5002, 0.5814], ["N", 0.5014, 0.8373, 0.5825], ["N", 0.5028, 0.3382, 0.5809], ["N", 0.6702, 0.6683, 0.5812], ["N", 0.8361, 0.0022, 0.5813], ["N", 0.6689, 0.171, 0.5822], ["N", 0.8355, 0.5019, 0.5817], ["N", 0.0033, 0.8368, 0.5812], ["N", 0.0037, 0.337, 0.5812], ["Ga", 0.1662, 0.6671, 0.5401], ["Ga", 0.3336, 0.0005, 0.5398], ["Ga", 0.1665, 0.1672, 0.5394], ["Ga", 0.3341, 0.499, 0.5401], ["Ga", 0.4986, 0.8342, 0.5394], ["Ga", 0.5011, 0.3343, 0.5401], ["Ga", 0.667, 0.6643, 0.5394], ["Ga", 0.8358, 0.0019, 0.5391], ["Ga", 0.6667, 0.1681, 0.5405], ["Ga", 0.8331, 0.4997, 0.5406], ["Ga", 1.0, 0.8334, 0.5401], ["Ga", 0.0012, 0.3345, 0.5398], ["N", 0.0, 0.5, 0.5263], ["N", 0.1667, 0.8333, 0.5263], ["N", 0.0, 0.0, 0.5263], ["N", 0.1667, 0.3333, 0.5263], ["N", 0.3333, 0.6667, 0.5263], ["N", 0.3333, 0.1667, 0.5263], ["N", 0.5, 0.5, 0.5263], ["N", 0.6667, 0.8333, 0.5263], ["N", 0.5, 0.0, 0.5263], ["N", 0.6667, 0.3333, 0.5263], ["N", 0.8333, 0.6667, 0.5263], ["N", 0.8333, 0.1667, 0.5263], ["Ga", 0.0, 0.5, 0.4848], ["Ga", 0.1667, 0.8333, 0.4848], ["Ga", 0.0, 0.0, 0.4848], ["Ga", 0.1667, 0.3333, 0.4848], ["Ga", 0.3333, 0.6667, 0.4848], ["Ga", 0.3333, 0.1667, 0.4848], ["Ga", 0.5, 0.5, 0.4848], ["Ga", 0.6667, 0.8333, 0.4848], ["Ga", 0.5, 0.0, 0.4848], ["Ga", 0.6667, 0.3333, 0.4848], ["Ga", 0.8333, 0.6667, 0.4848], ["Ga", 0.8333, 0.1667, 0.4848], ["N", 0.1667, 0.6667, 0.4712], ["N", 0.3333, 1.0, 0.4712], ["N", 0.1667, 0.1667, 0.4712], ["N", 0.3333, 0.5, 0.4712], ["N", 0.5, 0.8333, 0.4712], ["N", 0.5, 0.3333, 0.4712], ["N", 0.6667, 0.6667, 0.4712], ["N", 0.8333, 1.0, 0.4712], ["N", 0.6667, 0.1667, 0.4712], ["N", 0.8333, 0.5, 0.4712], ["N", 0.0, 0.8333, 0.4712], ["N", 1.0, 0.3333, 0.4712], ["Ga", 0.1667, 0.6667, 0.4297], ["Ga", 0.3333, 1.0, 0.4297], ["Ga", 0.1667, 0.1667, 0.4297], ["Ga", 0.3333, 0.5, 0.4297], ["Ga", 0.5, 0.8333, 0.4297], ["Ga", 0.5, 0.3333, 0.4297], ["Ga", 0.6667, 0.6667, 0.4297], ["Ga", 0.8333, 1.0, 0.4297], ["Ga", 0.6667, 0.1667, 0.4297], ["Ga", 0.8333, 0.5, 0.4297], ["Ga", 0.0, 0.8333, 0.4297], ["Ga", 1.0, 0.3333, 0.4297], ["N", 0.0, 0.5, 0.4162], ["N", 0.1667, 0.8333, 0.4162], ["N", 0.0, 0.0, 0.4162], ["N", 0.1667, 0.3333, 0.4162], ["N", 0.3333, 0.6667, 0.4162], ["N", 0.3333, 0.1667, 0.4162], ["N", 0.5, 0.5, 0.4162], ["N", 0.6667, 0.8333, 0.4162], ["N", 0.5, 0.0, 0.4162], ["N", 0.6667, 0.3333, 0.4162], ["N", 0.8333, 0.6667, 0.4162], ["N", 0.8333, 0.1667, 0.4162], ["Ga", 0.0, 0.5, 0.3747], ["Ga", 0.1667, 0.8333, 0.3747], ["Ga", 0.0, 0.0, 0.3747], ["Ga", 0.1667, 0.3333, 0.3747], ["Ga", 0.3333, 0.6667, 0.3747], ["Ga", 0.3333, 0.1667, 0.3747], ["Ga", 0.5, 0.5, 0.3747], ["Ga", 0.6667, 0.8333, 0.3747], ["Ga", 0.5, 0.0, 0.3747], ["Ga", 0.6667, 0.3333, 0.3747], ["Ga", 0.8333, 0.6667, 0.3747], ["Ga", 0.8333, 0.1667, 0.3747], ["N", 0.1667, 0.6667, 0.3611], ["N", 0.3333, 1.0, 0.3611], ["N", 0.1667, 0.1667, 0.3611], ["N", 0.3333, 0.5, 0.3611], ["N", 0.5, 0.8333, 0.3611], ["N", 0.5, 0.3333, 0.3611], ["N", 0.6667, 0.6667, 0.3611], ["N", 0.8333, 1.0, 0.3611], ["N", 0.6667, 0.1667, 0.3611], ["N", 0.8333, 0.5, 0.3611], ["N", 0.0, 0.8333, 0.3611], ["N", 1.0, 0.3333, 0.3611], ["H", 0.3333, 1.0, 0.3395], ["H", 0.1667, 0.1667, 0.3395], ["H", 0.3333, 0.5, 0.3395], ["H", 0.5, 0.8333, 0.3395], ["H", 0.6667, 0.6667, 0.3395], ["H", 0.6667, 0.1667, 0.3395], ["H", 0.8333, 0.5, 0.3395], ["H", 0.0, 0.8333, 0.3395], ["H", 1.0, 0.3333, 0.3395], ["Ga", 0.0004, 0.5063, 0.0017], ["Ga", 0.1698, 0.8331, 0.9998], ["Ga", 0.0031, 0.9981, 1.0], ["Ga", 0.1453, 0.3216, 0.9983], ["Ga", 0.332, 0.667, 0.9954], ["Ga", 0.3355, 0.1768, 0.9995], ["Ga", 0.5029, 0.5049, 0.0006], ["Ga", 0.6685, 0.8313, 0.0001], ["Ga", 0.5051, 0.0005, 0.0065], ["Ga", 0.6657, 0.3346, 0.0011], ["Ga", 0.8334, 0.6699, 0.0025], ["Ga", 0.8498, 0.1739, 0.9979], ["N", 0.1711, 0.6704, 0.0139], ["N", 0.3374, 0.006, 0.0118], ["N", 0.1659, 0.1672, 0.0132], ["N", 0.3248, 0.4939, 0.0105], ["N", 0.502, 0.8318, 0.0133], ["N", 0.501, 0.336, 0.0143], ["N", 0.6665, 0.6689, 0.0156], ["N", 0.8356, 0.0013, 0.0127], ["N", 0.6745, 0.1688, 0.013], ["N", 0.8299, 0.5, 0.0144], ["N", 0.0056, 0.8358, 0.0145], ["N", 0.9978, 0.3425, 0.016], ["Ga", 0.1679, 0.667, 0.0548], ["Ga", 0.332, 0.0007, 0.0552], ["Ga", 0.1662, 0.1673, 0.0548], ["Ga", 0.331, 0.4989, 0.0533], ["Ga", 0.4999, 0.8305, 0.0553], ["Ga", 0.5002, 0.3341, 0.0553], ["Ga", 0.6665, 0.6668, 0.0559], ["Ga", 0.8336, 0.0004, 0.0544], ["Ga", 0.6703, 0.1687, 0.0553], ["Ga", 0.8334, 0.4999, 0.0555], ["Ga", 0.0009, 0.8341, 0.0554], ["Ga", 0.0001, 0.3345, 0.0559], ["N", 0.0, 0.5, 0.0686], ["N", 0.1667, 0.8333, 0.0686], ["N", 0.0, 0.0, 0.0686], ["N", 0.1667, 0.3333, 0.0686], ["N", 0.3333, 0.6667, 0.0686], ["N", 0.3333, 0.1667, 0.0686], ["N", 0.5, 0.5, 0.0686], ["N", 0.6667, 0.8333, 0.0686], ["N", 0.5, 0.0, 0.0686], ["N", 0.6667, 0.3333, 0.0686], ["N", 0.8333, 0.6667, 0.0686], ["N", 0.8333, 0.1667, 0.0686], ["Ga", 0.0, 0.5, 0.1101], ["Ga", 0.1667, 0.8333, 0.1101], ["Ga", 0.0, 0.0, 0.1101], ["Ga", 0.1667, 0.3333, 0.1101], ["Ga", 0.3333, 0.6667, 0.1101], ["Ga", 0.3333, 0.1667, 0.1101], ["Ga", 0.5, 0.5, 0.1101], ["Ga", 0.6667, 0.8333, 0.1101], ["Ga", 0.5, 0.0, 0.1101], ["Ga", 0.6667, 0.3333, 0.1101], ["Ga", 0.8333, 0.6667, 0.1101], ["Ga", 0.8333, 0.1667, 0.1101], ["N", 0.1667, 0.6667, 0.1237], ["N", 0.3333, 1.0, 0.1237], ["N", 0.1667, 0.1667, 0.1237], ["N", 0.3333, 0.5, 0.1237], ["N", 0.5, 0.8333, 0.1237], ["N", 0.5, 0.3333, 0.1237], ["N", 0.6667, 0.6667, 0.1237], ["N", 0.8333, 1.0, 0.1237], ["N", 0.6667, 0.1667, 0.1237], ["N", 0.8333, 0.5, 0.1237], ["N", 0.0, 0.8333, 0.1237], ["N", 1.0, 0.3333, 0.1237], ["Ga", 0.1667, 0.6667, 0.1652], ["Ga", 0.3333, 1.0, 0.1652], ["Ga", 0.1667, 0.1667, 0.1652], ["Ga", 0.3333, 0.5, 0.1652], ["Ga", 0.5, 0.8333, 0.1652], ["Ga", 0.5, 0.3333, 0.1652], ["Ga", 0.6667, 0.6667, 0.1652], ["Ga", 0.8333, 1.0, 0.1652], ["Ga", 0.6667, 0.1667, 0.1652], ["Ga", 0.8333, 0.5, 0.1652], ["Ga", 0.0, 0.8333, 0.1652], ["Ga", 1.0, 0.3333, 0.1652], ["N", 0.0, 0.5, 0.1788], ["N", 0.1667, 0.8333, 0.1788], ["N", 0.0, 0.0, 0.1788], ["N", 0.1667, 0.3333, 0.1788], ["N", 0.3333, 0.6667, 0.1788], ["N", 0.3333, 0.1667, 0.1788], ["N", 0.5, 0.5, 0.1788], ["N", 0.6667, 0.8333, 0.1788], ["N", 0.5, 0.0, 0.1788], ["N", 0.6667, 0.3333, 0.1788], ["N", 0.8333, 0.6667, 0.1788], ["N", 0.8333, 0.1667, 0.1788], ["Ga", 0.0, 0.5, 0.2203], ["Ga", 0.1667, 0.8333, 0.2203], ["Ga", 0.0, 0.0, 0.2203], ["Ga", 0.1667, 0.3333, 0.2203], ["Ga", 0.3333, 0.6667, 0.2203], ["Ga", 0.3333, 0.1667, 0.2203], ["Ga", 0.5, 0.5, 0.2203], ["Ga", 0.6667, 0.8333, 0.2203], ["Ga", 0.5, 0.0, 0.2203], ["Ga", 0.6667, 0.3333, 0.2203], ["Ga", 0.8333, 0.6667, 0.2203], ["Ga", 0.8333, 0.1667, 0.2203], ["N", 0.1667, 0.6667, 0.2339], ["N", 0.3333, 1.0, 0.2339], ["N", 0.1667, 0.1667, 0.2339], ["N", 0.3333, 0.5, 0.2339], ["N", 0.5, 0.8333, 0.2339], ["N", 0.5, 0.3333, 0.2339], ["N", 0.6667, 0.6667, 0.2339], ["N", 0.8333, 1.0, 0.2339], ["N", 0.6667, 0.1667, 0.2339], ["N", 0.8333, 0.5, 0.2339], ["N", 0.0, 0.8333, 0.2339], ["N", 1.0, 0.3333, 0.2339], ["H", 0.3333, 1.0, 0.2555], ["H", 0.1667, 0.1667, 0.2555], ["H", 0.3333, 0.5, 0.2555], ["H", 0.5, 0.8333, 0.2555], ["H", 0.6667, 0.6667, 0.2555], ["H", 0.6667, 0.1667, 0.2555], ["H", 0.8333, 0.5, 0.2555], ["H", 0.0, 0.8333, 0.2555], ["H", 1.0, 0.3333, 0.2555], ["N", 0.8459, 0.6766, 0.963], ["Ta", 0.4111, 0.0039, 0.7917], ["Ta", 0.2301, 0.1036, 0.8309], ["O", 0.9983, 0.2293, 0.9689], ["Ta", 0.7496, 0.4839, 0.792], ["O", 0.5559, 0.4021, 0.7979], ["Ca", 0.04, 0.367, 0.9275], ["N", 0.5429, 0.7425, 0.7089], ["O", 0.0881, 0.9049, 0.6864], ["O", 0.0941, 0.9535, 0.8053], ["N", 0.9614, 0.6703, 0.8602], ["O", 0.6354, 0.2878, 0.9625], ["O", 0.3224, 0.5926, 0.8807], ["Ca", 0.8209, 0.3239, 0.6606], ["Ta", 0.1019, 0.8448, 0.876], ["O", 0.7705, 0.4442, 0.7566], ["N", 0.0212, 0.0222, 0.6355], ["N", 0.5257, 0.7144, 0.7681], ["Ca", 0.8335, 0.9665, 0.8714], ["N", 0.2877, 0.4893, 0.6912], ["O", 0.8587, 0.6752, 0.7949], ["Ta", 0.4001, 0.2999, 0.7711], ["N", 0.1006, 0.0071, 0.8616], ["Ca", 0.3093, 0.7206, 0.9154], ["O", 0.8029, 0.3681, 0.8122], ["N", 0.3572, 0.1218, 0.6817], ["O", 0.5246, 0.5182, 0.6354], ["O", 0.7358, 0.0178, 0.7538], ["O", 0.0673, 0.8568, 0.7511], ["Ta", 0.4599, 0.6729, 0.8549], ["O", 0.7996, 0.8926, 0.8034], ["O", 0.8163, 0.3219, 0.9133], ["Ta", 0.4064, 0.3779, 0.9368], ["O", 0.0583, 0.8467, 0.9142], ["O", 0.6959, 0.8201, 0.9612], ["O", 0.1451, 0.1849, 0.6857], ["O", 0.6097, 0.5348, 0.6949], ["Ta", 0.9558, 0.8678, 0.7771], ["O", 0.9733, 0.4121, 0.8638], ["Ca", 0.5149, 0.0265, 0.8656], ["O", 0.7897, 0.8431, 0.9145], ["O", 0.8554, 0.1695, 0.6328], ["Ca", 0.6551, 0.3687, 0.7165], ["O", 0.2301, 0.4611, 0.7825], ["O", 0.3002, 0.8167, 0.7839], ["O", 0.8507, 0.0269, 0.6831], ["O", 0.9984, 0.5242, 0.9626], ["O", 0.3135, 0.176, 0.6309], ["O", 0.3704, 0.2736, 0.8512], ["Ta", 0.6116, 0.6439, 0.729], ["O", 0.3207, 0.6337, 0.6326], ["Ta", 0.1791, 0.0131, 0.6548], ["Ta", 0.8769, 0.5112, 0.8829], ["Ta", 0.6938, 0.524, 0.6551], ["N", 0.6846, 0.3927, 0.8678], ["Ta", 0.0986, 0.2531, 0.7764], ["O", 0.5198, 0.0699, 0.9156], ["O", 0.3875, 0.6898, 0.8204], ["N", 0.2453, 0.2348, 0.7979], ["O", 0.7624, 0.1253, 0.8524], ["O", 0.0003, 0.9909, 0.9602], ["O", 0.5533, 0.5277, 0.9082], ["O", 0.1617, 0.8276, 0.9602], ["Ca", 0.0118, 0.6912, 0.6687], ["O", 0.0552, 0.593, 0.9104], ["O", 0.8163, 0.4984, 0.6832], ["N", 0.3654, 0.0414, 0.8277], ["Ta", 0.9755, 0.1398, 0.6576], ["Ta", 0.4842, 0.063, 0.6727], ["O", 0.4262, 0.9009, 0.6948], ["Ta", 0.1488, 0.3272, 0.7103], ["Ca", 0.2032, 0.0365, 0.7239], ["Ta", 0.5227, 0.4016, 0.8736], ["O", 0.5138, 0.4555, 0.7457], ["O", 0.0164, 0.3268, 0.681], ["Ta", 0.8822, 0.2876, 0.835], ["O", 0.9213, 0.1179, 0.9104], ["N", 0.4131, 0.1383, 0.7631], ["Ca", 0.3718, 0.3467, 0.6629], ["O", 0.038, 0.3148, 0.7421], ["O", 0.8192, 0.5923, 0.9145], ["O", 0.7383, 0.0842, 0.9567], ["N", 0.8393, 0.672, 0.6359], ["O", 0.1776, 0.8662, 0.6343], ["N", 0.2722, 0.6567, 0.7397], ["O", 0.419, 0.2666, 0.9058], ["Ta", 0.9989, 0.6756, 0.9417], ["O", 0.2872, 0.8841, 0.884], ["O", 0.0189, 0.498, 0.6349], ["Ta", 0.8585, 0.0008, 0.9414], ["Ta", 0.3495, 0.6966, 0.7047], ["O", 0.6526, 0.177, 0.6924], ["Ta", 0.1761, 0.5067, 0.655], ["Ta", 0.7014, 0.6609, 0.9376], ["O", 0.165, 0.3379, 0.6353], ["Ta", 0.6616, 0.8993, 0.7828], ["O", 0.5023, 0.0173, 0.6351], ["O", 0.245, 0.2706, 0.741], ["O", 0.2568, 0.3998, 0.9332], ["Ta", 0.6769, 0.1928, 0.9357], ["O", 0.3481, 0.7046, 0.9589], ["O", 0.7827, 0.7661, 0.7454], ["Ca", 0.286, 0.0338, 0.9274], ["O", 0.5798, 0.8529, 0.8683], ["O", 0.0032, 0.0632, 0.766], ["N", 0.5445, 0.5233, 0.9616], ["O", 0.5506, 0.5663, 0.8525], ["Ca", 0.6767, 0.9843, 0.7098], ["N", 0.6566, 0.3533, 0.6368], ["O", 0.5777, 0.0012, 0.8005], ["Ta", 0.3349, 0.6543, 0.778], ["O", 0.9891, 0.2482, 0.8096], ["O", 0.185, 0.6511, 0.6793], ["O", 0.3371, 0.2098, 0.9605]]}, "structure_after_r2scan": {"lattice_angstrom": [[9.567, 5.524, 0.0], [-9.567, 5.524, 0.0], [0.0, 0.0, 47.159]], "sites_fractional": [["Ga", 0.9975, 0.5003, 0.595], ["Ga", 0.1675, 0.8365, 0.5945], ["Ga", 0.0029, 0.0022, 0.5965], ["Ga", 0.1663, 0.3318, 0.5947], ["Ga", 0.3324, 0.6649, 0.5931], ["Ga", 0.3325, 0.17, 0.5939], ["Ga", 0.5005, 0.4997, 0.5967], ["Ga", 0.6674, 0.8329, 0.5886], ["Ga", 0.5001, 0.0052, 0.597], ["Ga", 0.6633, 0.3363, 0.5976], ["Ga", 0.8361, 0.6685, 0.5975], ["Ga", 0.8353, 0.1696, 0.5951], ["N", 0.1659, 0.6687, 0.5815], ["N", 0.3351, 0.0018, 0.5814], ["N", 0.1639, 0.1674, 0.5804], ["N", 0.3345, 0.4985, 0.5812], ["N", 0.5001, 0.8366, 0.5823], ["N", 0.4992, 0.3352, 0.581], ["N", 0.6669, 0.6663, 0.5814], ["N", 0.8348, 0.0014, 0.5818], ["N", 0.6674, 0.1685, 0.5827], ["N", 0.8331, 0.5008, 0.5817], ["N", 0.0004, 0.8357, 0.5817], ["N", 0.0011, 0.3353, 0.5812], ["Ga", 0.1653, 0.6667, 0.54], ["Ga", 0.3336, 0.0004, 0.5402], ["Ga", 0.1664, 0.1669, 0.5398], ["Ga", 0.3338, 0.4986, 0.5401], ["Ga", 0.4988, 0.8345, 0.5396], ["Ga", 0.5004, 0.3337, 0.5403], ["Ga", 0.6668, 0.6643, 0.5398], ["Ga", 0.8358, 0.002, 0.5396], ["Ga", 0.6666, 0.1678, 0.541], ["Ga", 0.8329, 0.4997, 0.5407], ["Ga", 0.9995, 0.8333, 0.5405], ["Ga", 0.0006, 0.3341, 0.5401], ["N", 0.0, 0.5, 0.5263], ["N", 0.1667, 0.8333, 0.5263], ["N", 0.0, 0.0, 0.5263], ["N", 0.1667, 0.3333, 0.5263], ["N", 0.3333, 0.6667, 0.5263], ["N", 0.3333, 0.1667, 0.5263], ["N", 0.5, 0.5, 0.5263], ["N", 0.6667, 0.8333, 0.5263], ["N", 0.5, 0.0, 0.5263], ["N", 0.6667, 0.3333, 0.5263], ["N", 0.8333, 0.6667, 0.5263], ["N", 0.8333, 0.1667, 0.5263], ["Ga", 0.0, 0.5, 0.4848], ["Ga", 0.1667, 0.8333, 0.4848], ["Ga", 0.0, 0.0, 0.4848], ["Ga", 0.1667, 0.3333, 0.4848], ["Ga", 0.3333, 0.6667, 0.4848], ["Ga", 0.3333, 0.1667, 0.4848], ["Ga", 0.5, 0.5, 0.4848], ["Ga", 0.6667, 0.8333, 0.4848], ["Ga", 0.5, 0.0, 0.4848], ["Ga", 0.6667, 0.3333, 0.4848], ["Ga", 0.8333, 0.6667, 0.4848], ["Ga", 0.8333, 0.1667, 0.4848], ["N", 0.1667, 0.6667, 0.4712], ["N", 0.3333, 1.0, 0.4712], ["N", 0.1667, 0.1667, 0.4712], ["N", 0.3333, 0.5, 0.4712], ["N", 0.5, 0.8333, 0.4712], ["N", 0.5, 0.3333, 0.4712], ["N", 0.6667, 0.6667, 0.4712], ["N", 0.8333, 1.0, 0.4712], ["N", 0.6667, 0.1667, 0.4712], ["N", 0.8333, 0.5, 0.4712], ["N", 0.0, 0.8333, 0.4712], ["N", 1.0, 0.3333, 0.4712], ["Ga", 0.1667, 0.6667, 0.4297], ["Ga", 0.3333, 1.0, 0.4297], ["Ga", 0.1667, 0.1667, 0.4297], ["Ga", 0.3333, 0.5, 0.4297], ["Ga", 0.5, 0.8333, 0.4297], ["Ga", 0.5, 0.3333, 0.4297], ["Ga", 0.6667, 0.6667, 0.4297], ["Ga", 0.8333, 1.0, 0.4297], ["Ga", 0.6667, 0.1667, 0.4297], ["Ga", 0.8333, 0.5, 0.4297], ["Ga", 0.0, 0.8333, 0.4297], ["Ga", 1.0, 0.3333, 0.4297], ["N", 0.0, 0.5, 0.4162], ["N", 0.1667, 0.8333, 0.4162], ["N", 0.0, 0.0, 0.4162], ["N", 0.1667, 0.3333, 0.4162], ["N", 0.3333, 0.6667, 0.4162], ["N", 0.3333, 0.1667, 0.4162], ["N", 0.5, 0.5, 0.4162], ["N", 0.6667, 0.8333, 0.4162], ["N", 0.5, 0.0, 0.4162], ["N", 0.6667, 0.3333, 0.4162], ["N", 0.8333, 0.6667, 0.4162], ["N", 0.8333, 0.1667, 0.4162], ["Ga", 0.0, 0.5, 0.3747], ["Ga", 0.1667, 0.8333, 0.3747], ["Ga", 0.0, 0.0, 0.3747], ["Ga", 0.1667, 0.3333, 0.3747], ["Ga", 0.3333, 0.6667, 0.3747], ["Ga", 0.3333, 0.1667, 0.3747], ["Ga", 0.5, 0.5, 0.3747], ["Ga", 0.6667, 0.8333, 0.3747], ["Ga", 0.5, 0.0, 0.3747], ["Ga", 0.6667, 0.3333, 0.3747], ["Ga", 0.8333, 0.6667, 0.3747], ["Ga", 0.8333, 0.1667, 0.3747], ["N", 0.1667, 0.6667, 0.3611], ["N", 0.3333, 1.0, 0.3611], ["N", 0.1667, 0.1667, 0.3611], ["N", 0.3333, 0.5, 0.3611], ["N", 0.5, 0.8333, 0.3611], ["N", 0.5, 0.3333, 0.3611], ["N", 0.6667, 0.6667, 0.3611], ["N", 0.8333, 1.0, 0.3611], ["N", 0.6667, 0.1667, 0.3611], ["N", 0.8333, 0.5, 0.3611], ["N", 0.0, 0.8333, 0.3611], ["N", 1.0, 0.3333, 0.3611], ["H", 0.3333, 1.0, 0.3395], ["H", 0.1667, 0.1667, 0.3395], ["H", 0.3333, 0.5, 0.3395], ["H", 0.5, 0.8333, 0.3395], ["H", 0.6667, 0.6667, 0.3395], ["H", 0.6667, 0.1667, 0.3395], ["H", 0.8333, 0.5, 0.3395], ["H", 0.0, 0.8333, 0.3395], ["H", 1.0, 0.3333, 0.3395], ["Ga", 0.0003, 0.5029, 0.0008], ["Ga", 0.1648, 0.8284, 0.9986], ["Ga", 0.9984, 0.9955, 0.9982], ["Ga", 0.1675, 0.3346, 0.0048], ["Ga", 0.3328, 0.6704, 0.9951], ["Ga", 0.3358, 0.1749, 0.9981], ["Ga", 0.5059, 0.5038, 0.9996], ["Ga", 0.6676, 0.8265, 0.0], ["Ga", 0.504, 0.9989, 0.0044], ["Ga", 0.6627, 0.3272, 0.9994], ["Ga", 0.833, 0.6661, 0.001], ["Ga", 0.8426, 0.1671, 0.9995], ["N", 0.1688, 0.6676, 0.0138], ["N", 0.335, 0.003, 0.0108], ["N", 0.1649, 0.1649, 0.013], ["N", 0.3352, 0.503, 0.0123], ["N", 0.5023, 0.8316, 0.0131], ["N", 0.5004, 0.3331, 0.0137], ["N", 0.6678, 0.665, 0.0154], ["N", 0.834, 0.9972, 0.0135], ["N", 0.6733, 0.1651, 0.0136], ["N", 0.8285, 0.4938, 0.0137], ["N", 0.003, 0.8346, 0.0138], ["N", 0.0024, 0.3367, 0.0142], ["Ga", 0.1676, 0.6671, 0.0545], ["Ga", 0.332, 0.0001, 0.0545], ["Ga", 0.1658, 0.1649, 0.055], ["Ga", 0.335, 0.5024, 0.0545], ["Ga", 0.5003, 0.8314, 0.0548], ["Ga", 0.5003, 0.3338, 0.0547], ["Ga", 0.6671, 0.6665, 0.0556], ["Ga", 0.8333, 0.9991, 0.0545], ["Ga", 0.6689, 0.1677, 0.0553], ["Ga", 0.8323, 0.4992, 0.0548], ["Ga", 0.0003, 0.8336, 0.0547], ["Ga", 0.9994, 0.3341, 0.0556], ["N", 0.0, 0.5, 0.0686], ["N", 0.1667, 0.8333, 0.0686], ["N", 0.0, 0.0, 0.0686], ["N", 0.1667, 0.3333, 0.0686], ["N", 0.3333, 0.6667, 0.0686], ["N", 0.3333, 0.1667, 0.0686], ["N", 0.5, 0.5, 0.0686], ["N", 0.6667, 0.8333, 0.0686], ["N", 0.5, 0.0, 0.0686], ["N", 0.6667, 0.3333, 0.0686], ["N", 0.8333, 0.6667, 0.0686], ["N", 0.8333, 0.1667, 0.0686], ["Ga", 0.0, 0.5, 0.1101], ["Ga", 0.1667, 0.8333, 0.1101], ["Ga", 0.0, 0.0, 0.1101], ["Ga", 0.1667, 0.3333, 0.1101], ["Ga", 0.3333, 0.6667, 0.1101], ["Ga", 0.3333, 0.1667, 0.1101], ["Ga", 0.5, 0.5, 0.1101], ["Ga", 0.6667, 0.8333, 0.1101], ["Ga", 0.5, 0.0, 0.1101], ["Ga", 0.6667, 0.3333, 0.1101], ["Ga", 0.8333, 0.6667, 0.1101], ["Ga", 0.8333, 0.1667, 0.1101], ["N", 0.1667, 0.6667, 0.1237], ["N", 0.3333, 1.0, 0.1237], ["N", 0.1667, 0.1667, 0.1237], ["N", 0.3333, 0.5, 0.1237], ["N", 0.5, 0.8333, 0.1237], ["N", 0.5, 0.3333, 0.1237], ["N", 0.6667, 0.6667, 0.1237], ["N", 0.8333, 1.0, 0.1237], ["N", 0.6667, 0.1667, 0.1237], ["N", 0.8333, 0.5, 0.1237], ["N", 0.0, 0.8333, 0.1237], ["N", 1.0, 0.3333, 0.1237], ["Ga", 0.1667, 0.6667, 0.1652], ["Ga", 0.3333, 1.0, 0.1652], ["Ga", 0.1667, 0.1667, 0.1652], ["Ga", 0.3333, 0.5, 0.1652], ["Ga", 0.5, 0.8333, 0.1652], ["Ga", 0.5, 0.3333, 0.1652], ["Ga", 0.6667, 0.6667, 0.1652], ["Ga", 0.8333, 1.0, 0.1652], ["Ga", 0.6667, 0.1667, 0.1652], ["Ga", 0.8333, 0.5, 0.1652], ["Ga", 0.0, 0.8333, 0.1652], ["Ga", 1.0, 0.3333, 0.1652], ["N", 0.0, 0.5, 0.1788], ["N", 0.1667, 0.8333, 0.1788], ["N", 0.0, 0.0, 0.1788], ["N", 0.1667, 0.3333, 0.1788], ["N", 0.3333, 0.6667, 0.1788], ["N", 0.3333, 0.1667, 0.1788], ["N", 0.5, 0.5, 0.1788], ["N", 0.6667, 0.8333, 0.1788], ["N", 0.5, 0.0, 0.1788], ["N", 0.6667, 0.3333, 0.1788], ["N", 0.8333, 0.6667, 0.1788], ["N", 0.8333, 0.1667, 0.1788], ["Ga", 0.0, 0.5, 0.2203], ["Ga", 0.1667, 0.8333, 0.2203], ["Ga", 0.0, 0.0, 0.2203], ["Ga", 0.1667, 0.3333, 0.2203], ["Ga", 0.3333, 0.6667, 0.2203], ["Ga", 0.3333, 0.1667, 0.2203], ["Ga", 0.5, 0.5, 0.2203], ["Ga", 0.6667, 0.8333, 0.2203], ["Ga", 0.5, 0.0, 0.2203], ["Ga", 0.6667, 0.3333, 0.2203], ["Ga", 0.8333, 0.6667, 0.2203], ["Ga", 0.8333, 0.1667, 0.2203], ["N", 0.1667, 0.6667, 0.2339], ["N", 0.3333, 1.0, 0.2339], ["N", 0.1667, 0.1667, 0.2339], ["N", 0.3333, 0.5, 0.2339], ["N", 0.5, 0.8333, 0.2339], ["N", 0.5, 0.3333, 0.2339], ["N", 0.6667, 0.6667, 0.2339], ["N", 0.8333, 1.0, 0.2339], ["N", 0.6667, 0.1667, 0.2339], ["N", 0.8333, 0.5, 0.2339], ["N", 0.0, 0.8333, 0.2339], ["N", 1.0, 0.3333, 0.2339], ["H", 0.3333, 1.0, 0.2555], ["H", 0.1667, 0.1667, 0.2555], ["H", 0.3333, 0.5, 0.2555], ["H", 0.5, 0.8333, 0.2555], ["H", 0.6667, 0.6667, 0.2555], ["H", 0.6667, 0.1667, 0.2555], ["H", 0.8333, 0.5, 0.2555], ["H", 0.0, 0.8333, 0.2555], ["H", 1.0, 0.3333, 0.2555], ["N", 0.8353, 0.6578, 0.9618], ["Ta", 0.355, 0.9463, 0.7897], ["Ta", 0.1883, 0.0592, 0.8304], ["O", 0.9003, 0.1762, 0.9625], ["Ta", 0.7221, 0.4471, 0.7925], ["O", 0.5284, 0.3682, 0.7974], ["Ca", 0.0009, 0.3329, 0.9249], ["N", 0.5297, 0.7207, 0.7093], ["O", 0.0647, 0.8909, 0.6858], ["O", 0.0173, 0.9285, 0.8098], ["N", 0.9403, 0.6367, 0.8585], ["O", 0.6058, 0.2465, 0.9634], ["O", 0.2847, 0.5451, 0.8753], ["Ca", 0.8089, 0.3124, 0.6619], ["Ta", 0.0972, 0.8066, 0.8718], ["O", 0.7462, 0.4111, 0.757], ["N", 0.0167, 0.022, 0.6365], ["N", 0.4797, 0.6425, 0.767], ["Ca", 0.8052, 0.9266, 0.8706], ["N", 0.289, 0.4849, 0.6851], ["O", 0.8257, 0.6399, 0.7954], ["Ta", 0.3706, 0.2653, 0.7716], ["N", 0.0903, 0.9777, 0.8649], ["Ca", 0.2853, 0.6672, 0.9145], ["O", 0.7696, 0.3266, 0.8128], ["N", 0.3389, 0.0937, 0.683], ["O", 0.5131, 0.5058, 0.6355], ["O", 0.6352, 0.9444, 0.7586], ["O", 0.0504, 0.8417, 0.757], ["Ta", 0.4297, 0.6338, 0.8516], ["O", 0.7354, 0.8396, 0.8032], ["O", 0.7817, 0.2922, 0.9125], ["Ta", 0.38, 0.3754, 0.9357], ["O", 0.0551, 0.8101, 0.9107], ["O", 0.6952, 0.8066, 0.9622], ["O", 0.1376, 0.1912, 0.6885], ["O", 0.5816, 0.5065, 0.6946], ["Ta", 0.9095, 0.8317, 0.7779], ["O", 0.9382, 0.3699, 0.8637], ["Ca", 0.4762, 0.9785, 0.86], ["O", 0.7611, 0.8151, 0.9135], ["O", 0.8568, 0.1697, 0.634], ["Ca", 0.6347, 0.3458, 0.7162], ["O", 0.1633, 0.4198, 0.7885], ["O", 0.2824, 0.7668, 0.7733], ["O", 0.8423, 0.0248, 0.6843], ["O", 0.9942, 0.5107, 0.9623], ["O", 0.306, 0.1634, 0.6318], ["O", 0.3628, 0.2158, 0.848], ["Ta", 0.5812, 0.6082, 0.7305], ["O", 0.3135, 0.6365, 0.6313], ["Ta", 0.1689, 0.9993, 0.6549], ["Ta", 0.8526, 0.4803, 0.8823], ["Ta", 0.6822, 0.5138, 0.6552], ["N", 0.657, 0.368, 0.8692], ["Ta", 0.0583, 0.2097, 0.7769], ["O", 0.4696, 0.0709, 0.9097], ["O", 0.3916, 0.6819, 0.815], ["N", 0.2125, 0.2027, 0.798], ["O", 0.7225, 0.0835, 0.8534], ["O", 0.9871, 0.9922, 0.959], ["O", 0.5341, 0.5061, 0.9074], ["O", 0.1397, 0.8143, 0.9599], ["Ca", 0.9995, 0.677, 0.6688], ["O", 0.0275, 0.5524, 0.9097], ["O", 0.8014, 0.4879, 0.6838], ["N", 0.2687, 0.9421, 0.8243], ["Ta", 0.9746, 0.1393, 0.6601], ["Ta", 0.4669, 0.0341, 0.6743], ["O", 0.4147, 0.8725, 0.6961], ["Ta", 0.1391, 0.3427, 0.7138], ["Ca", 0.157, 0.017, 0.7244], ["Ta", 0.4877, 0.3633, 0.8719], ["O", 0.4877, 0.4095, 0.7437], ["O", 0.0123, 0.3321, 0.6829], ["Ta", 0.8461, 0.2425, 0.8352], ["O", 0.9029, 0.0876, 0.9074], ["N", 0.3747, 0.0982, 0.765], ["Ca", 0.3621, 0.3333, 0.6647], ["O", 0.9989, 0.2742, 0.7427], ["O", 0.8032, 0.5709, 0.9139], ["O", 0.6582, 0.013, 0.9432], ["N", 0.8275, 0.6654, 0.6365], ["O", 0.1668, 0.8534, 0.6344], ["N", 0.2244, 0.5391, 0.7347], ["O", 0.3584, 0.2529, 0.904], ["Ta", 0.9857, 0.6551, 0.9403], ["O", 0.2697, 0.8151, 0.8787], ["O", 0.0076, 0.4926, 0.6349], ["Ta", 0.8305, 0.9904, 0.9406], ["Ta", 0.3368, 0.6624, 0.7039], ["O", 0.6347, 0.1554, 0.6931], ["Ta", 0.1728, 0.5041, 0.6533], ["Ta", 0.6901, 0.6433, 0.9357], ["O", 0.1573, 0.3339, 0.6348], ["Ta", 0.5789, 0.8288, 0.7884], ["O", 0.494, 0.0039, 0.6361], ["O", 0.2167, 0.2544, 0.7436], ["O", 0.2342, 0.4088, 0.9359], ["Ta", 0.6288, 0.158, 0.9315], ["O", 0.3435, 0.708, 0.9588], ["O", 0.7557, 0.7278, 0.7454], ["Ca", 0.2336, 0.027, 0.9252], ["O", 0.5495, 0.8041, 0.8677], ["O", 0.9537, 0.0236, 0.7637], ["N", 0.5286, 0.5135, 0.9605], ["O", 0.5121, 0.5207, 0.8492], ["Ca", 0.6666, 0.9653, 0.7132], ["N", 0.6512, 0.3474, 0.6367], ["O", 0.5179, 0.9619, 0.8064], ["Ta", 0.2876, 0.5923, 0.7737], ["O", 0.9474, 0.19, 0.811], ["O", 0.1789, 0.6439, 0.6796], ["O", 0.3188, 0.2097, 0.96]]}, "definitions": "The barrier for holes is the channel's valence edge less the insulator's, and that for electrons is the insulator's conduction edge less the channel's. By our own rule, the glass's valence edge passes over one filled level for every 20 anions, which in oxides usually puts it 0.2 to 0.7 eV under the highest, and with nitrogen can put it further. Its conduction edge passes over up to as many empty levels that are spread over fewer than ten atoms.", "run_times": ["r²SCAN and HSE06 on the channel's crystal (4 atoms): 11 s on 16 vCPUs (Intel Xeon).", "melt, quench and vibrations of the glass with PET-MAD, 6 runs (103 atoms): 727 to 2,045 s each on 4 vCPUs (AMD EPYC, Intel Xeon).", "r²SCAN relaxation of the glass in the DFT code, 6 runs (103 atoms): 327 to 917 s each on 16 vCPUs (Intel Xeon).", "levels of the glass in the DFT code, once with HSE06 and twice with dielectric-dependent PBE0, 6 runs (103 atoms): 311 to 1,018 s each on 16 vCPUs (Intel Xeon).", "melt and quench of the insulator on the channel with PET-MAD, 10 runs (282 atoms): 662 to 3,129 s each on 16 vCPUs (AMD EPYC, Intel Xeon).", "r²SCAN relaxation of the stack in the DFT code, 10 runs (372 atoms): 605 to 873 s each on 16 vCPUs (Intel Xeon)."]}